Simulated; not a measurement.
{"formula": "C5H11GdO8", "space_group": "P2_1/m", "property": "band gap", "method": {"name": "HSE06, without phonons or spin–orbit coupling", "program": "dft"}, "notes": ["The least direct gap is taken within one spin.", "HSE06's band edges were sought on its k-mesh, at points where the ground state's bands lie at or near their edges, and where its own levels pointed to a narrower gap. So a place that symmetry doesn't fix is usually taken from those bands, and is only rough.", "HSE06 with spin–orbit coupling isn't set up here for magnets.", "Coordinates of k are in the reciprocal axes of the conventional cell.", "The remaining notes are on the crystal's structure and ground state.", "r²SCAN+rVV10 can choose the wrong magnetic order, or give one to a crystal that really has none."], "caution": "The crystal's structure or ground state is in some doubt; see the notes after the results.", "structure": {"cell": {"a": 7.668, "b": 6.57, "c": 9.851, "beta": 109.73}, "sites": [["Gd", "2e", -0.0088, 0.25, 0.2507], ["H", "2e", 0.3922, 0.25, 0.9645], ["H", "2e", 0.4132, 0.25, 0.74], ["H", "2e", 0.8918, 0.25, 0.7213], ["H", "4f", 0.2193, 0.6283, 0.5536], ["H", "4f", 0.21, 0.6283, 0.0563], ["H", "4f", 0.4567, 0.6135, 0.3478], ["H", "4f", 0.4743, 0.6138, 0.8805], ["C", "2e", 0.0448, 0.25, 0.7574], ["C", "2e", 0.2783, 0.25, 0.1306], ["C", "2e", 0.293, 0.25, 0.5148], ["C", "2e", 0.4425, 0.25, 0.0823], ["C", "2e", 0.4607, 0.25, 0.6471], ["O", "2e", 0.7987, 0.25, 0.3939], ["O", "2e", 0.8037, 0.25, 0.0053], ["O", "4f", 0.1266, 0.0813, 0.7769], ["O", "4f", 0.207, 0.0834, 0.1519], ["O", "4f", 0.2201, 0.0835, 0.457]], "relaxed_in": "r²SCAN+rVV10", "starting_structure": "a measured one from the Crystallography Open Database"}, "values": {"band_gap_eV": 6.82, "gap_type": "indirect", "valence_top_at": "near k = (0.5, 0.42, 0)", "conduction_bottom_at": "Γ", "least_direct_gap_eV": 6.89, "least_direct_gap_at": "zone-boundary point k = (0, 0.5, 0)", "band_gap_with_spin_orbit_eV": null}, "ground_state": {"method": "r²SCAN+rVV10", "program": "dft", "energy_above_hull_meV_per_atom": 74, "band_gap_eV": 5.17, "magnetic_order": "ferromagnetic", "kind_of_order_is_decided_in_this_method": false}, "notes_on_the_results": {"notes": ["Both edges belong to the majority spin.", "The remaining notes are on the crystal's structure and ground state.", "Its volume ends 5% smaller than in the measured structure from which it began. The calculation leaves out thermal and zero-point expansion.", "The magnetic order is undecided, since the lowest states are too close to rank with confidence."], "on_the_method": {"known_error": "In our tests on 19 crystals other than halides to which it gave over 6 eV, HSE06 missed the measured gap, mostly an edge of absorption, by 0.65 eV on average, and was usually too narrow."}}, "run_times": {"this_property": ["HSE06 single point with band energies (50 atoms, 12 k-points, bands at 8 k-points, spin-polarised): 95 s on 16 vCPUs (AMD EPYC)."]}}